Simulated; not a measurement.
{"material": "amorphous SiO₂/largely crystalline HfO₂ with an oxide layer of 75% Al and 25% Ge", "family": "dipole layers between amorphous silica and largely crystalline hafnia", "design": {"dopant": "Ge", "codopant": "Al", "share": 75}, "added_cations_1e14_per_cm2": {"Al": 5.44, "Ge": 1.81}, "method": "Learned potentials made this structure. NEP89 quenched the two films, and PET-MAD relaxed them, and then, with every mass set to 25 u, melted the middle of the stack at 5000 K, held it at 3200 K for 4.5 ps, cooled it to 1400 K in 9 ps and then to 100 K, and relaxed it. r²SCAN at 500 eV (PAW, Γ point, dipole correction) then relaxed it for up to 12 steps, towards 0.12 eV/Å. Atoms tagged 0 stayed where the potentials put them, and those tagged 2 moved as one body. The undoped stacks' and crystalline oxides' values were calculated beforehand in the DFT code, with the same PAW files. A threshold shift is the vacuum step of a blank, which is the same stack with a layer of HfO₂, less this stack's.", "check_against_measurements": "This method missed its check: for six elements, differences between mean shifts were 0.32 V off, where 0.25 was allowed and predicting no change gives 0.44. That supports a large change's direction, and not its size. The other quantities are unchecked. Measured with Al alone, in other stacks: +40 mV for each 10¹⁴/cm² (Suarez-Segovia et al., IEEE Electron Device Letters), and +0.12 V for 0.56 nm of its oxide (Zheng et al., IEEE Transactions on Electron Devices, 2022). No measured shift was compared for Ge.", "limits": "There is no silicon channel, gate metal or fixed charge, and the layer was put at the interface by hand. The potentials have no explicit long-range electrostatics. PET-MAD's energies favour large dipoles more than r²SCAN's do, so it probably exaggerates differences between layers. The slab's free faces can set its gap. The melt's height is fixed by an assumed volume for each oxide, which the added thickness mostly repeats.", "note": "This is one small glass. Its step scatters from glass to glass by 0.6 to 1.2 V, depending on the layer, so only the mean of many is a prediction. A state's shares are as the DFT code divides it among the atoms, and another division would give other shares.", "zero_of_the_shifts": "The blank only adds HfO₂ to HfO₂, which should shift nothing, yet its vacuum step lies 0.26 ± 0.05 V from that of the stack with no layer, for an unknown cause. So the zero of these shifts is unsure by about that much, and those from the blank were mostly more negative than the measured ones.", "threshold_shift_of_all_cells_V": {"mean": 0.224, "standard_error": 0.083, "cells": 125, "mean_from_the_stack_with_no_layer": 0.476}, "r2SCAN": {"vacuum_step_hafnia_less_silica_eV": -2.661, "slab_gap_eV": 3.673, "highest_filled_state_shares": {"O": 0.96, "Si": 0.04, "Hf": 0.0, "Al": 0.0, "Ge": 0.0}, "lowest_empty_state_shares": {"O": 0.39, "Si": 0.0, "Hf": 0.6, "Al": 0.0, "Ge": 0.0}, "threshold_shift_V": 0.971, "largest_force_left_eV_per_angstrom": 0.086, "dopants": {"Al": {"effective_coordination_number": 4.08, "oxygen_bond_angstrom": 1.792, "share_of_its_oxygens_on_Si": 0.43, "share_of_its_oxygens_on_Hf": 0.62}, "Ge": {"effective_coordination_number": 3.98, "oxygen_bond_angstrom": 1.742, "share_of_its_oxygens_on_Si": 0.25, "share_of_its_oxygens_on_Hf": 0.62}}, "Si_O_Si_bridges": 42, "oxygens_on_one_Si": 12, "O_O_bonds": 0}, "structure_from_the_learned_potentials": {"cell_angstrom": [10.5, 10.5, 29.0], "elements": "O O O O O O O O O Si O O Si Si O Si Si Si O O O O O O O Si O O O O O Si O O O O O O O O O O Si Si Si O Si O O O Si O O O Si Si O O Si Si Si O Si O Si Si O O Si O Si Si O Hf O O O O O O O Hf Hf O O O Hf Hf O Hf O O O Hf Hf O Hf O O O Hf O O O O O O Hf O O O O Hf O O Hf O Hf Hf O O O O Hf O Hf O O O O O Hf O Hf Hf O Hf Hf O Hf O Hf O O O O O O O O O O O Al Al Al Ge Al Al O O Ge Al O O", "tags": "100100010010101110101101110110001101111000110010000000101110111110110000222121121221112121122211111112121211212221111122122112111222221221222122111111111111111111111", "positions_angstrom": [[1.888, 1.923, 10.584], [7.977, 2.748, 7.082], [0.426, 9.484, 7.664], [5.522, 9.54, 17.056], [2.584, 2.646, 5.954], [4.185, 0.449, 6.416], [9.515, 9.741, 5.478], [1.733, 5.56, 10.162], [2.039, 4.202, 7.981], [7.746, 1.691, 8.278], [9.698, 5.013, 13.992], [6.371, 1.012, 7.821], [2.922, 1.229, 9.539], [0.568, 9.525, 6.038], [4.93, 4.429, 13.447], [5.288, 4.948, 9.928], [1.704, 6.598, 11.411], [9.56, 9.828, 8.452], [5.736, 0.508, 10.55], [1.297, 8.131, 5.541], [8.745, 6.374, 10.13], [4.298, 2.02, 9.171], [8.597, 4.931, 5.841], [8.773, 7.588, 12.292], [7.269, 2.279, 9.702], [0.804, 4.635, 13.68], [0.085, 3.268, 6.453], [7.303, 5.71, 14.634], [5.523, 6.054, 11.058], [8.351, 9.051, 7.697], [9.152, 0.88, 8.282], [5.559, 10.349, 7.074], [3.246, 2.487, 12.684], [0.552, 7.641, 11.018], [2.138, 6.81, 7.716], [3.336, 10.223, 10.016], [9.378, 9.124, 9.944], [5.629, 1.798, 13.166], [3.154, 7.249, 11.616], [9.245, 4.48, 8.424], [2.243, 1.184, 8.107], [7.773, 6.522, 7.792], [9.44, 7.706, 10.816], [6.755, 10.487, 16.62], [9.147, 3.828, 6.916], [1.614, 5.299, 5.658], [4.502, 2.92, 13.569], [8.038, 7.598, 5.455], [1.598, 0.23, 5.705], [6.657, 4.666, 9.051], [1.607, 3.85, 6.462], [4.051, 5.562, 8.974], [10.165, 6.702, 6.821], [6.602, 9.758, 5.934], [5.67, 2.077, 10.083], [1.216, 6.734, 6.381], [1.261, 0.711, 12.81], [8.049, 9.649, 16.279], [4.898, 9.731, 9.93], [2.69, 1.112, 6.538], [4.768, 7.265, 11.842], [3.019, 10.242, 14.959], [6.856, 1.394, 14.138], [5.238, 8.57, 10.982], [1.768, 2.131, 12.191], [8.066, 5.465, 8.972], [5.25, 3.52, 10.763], [5.992, 0.856, 15.491], [8.619, 6.443, 6.419], [5.19, 9.317, 8.306], [2.451, 5.576, 8.729], [8.099, 9.102, 6.085], [5.539, 3.981, 21.728], [4.069, 7.482, 23.115], [2.774, 2.235, 23.49], [4.168, 5.577, 19.652], [5.216, 9.232, 23.541], [9.714, 2.793, 16.231], [9.689, 7.82, 17.738], [8.069, 3.983, 21.538], [7.116, 1.029, 17.834], [6.656, 5.732, 22.018], [1.405, 2.235, 22.015], [2.01, 2.198, 19.819], [9.464, 2.315, 19.692], [1.488, 1.613, 15.594], [1.406, 9.234, 22.013], [0.525, 5.928, 17.922], [10.467, 2.232, 23.542], [3.455, 1.149, 16.293], [6.966, 5.708, 19.842], [2.774, 9.236, 23.488], [2.773, 5.738, 23.489], [4.069, 0.482, 23.118], [8.561, 4.072, 19.45], [4.479, 1.106, 18.269], [2.797, 4.064, 19.171], [4.86, 3.633, 18.439], [2.634, 2.898, 17.292], [4.827, 5.288, 16.075], [2.993, 0.438, 19.478], [2.819, 7.484, 21.53], [1.61, 9.365, 19.937], [5.214, 5.731, 23.54], [4.02, 2.775, 15.176], [8.024, 5.734, 23.494], [6.891, 2.255, 19.928], [8.431, 4.11, 15.69], [0.289, 3.984, 21.728], [6.824, 9.083, 19.68], [0.29, 7.484, 21.728], [10.468, 9.233, 23.541], [9.32, 7.483, 23.12], [0.063, 9.759, 14.932], [2.015, 0.22, 17.724], [5.67, 5.48, 18.116], [1.688, 7.694, 17.971], [0.44, 9.326, 18.308], [4.068, 3.981, 23.118], [8.069, 0.483, 21.536], [9.941, 0.541, 17.938], [8.025, 2.235, 23.495], [8.071, 7.482, 21.536], [0.594, 2.179, 17.42], [1.636, 5.77, 19.876], [6.656, 2.234, 22.02], [4.111, 9.173, 19.654], [9.506, 5.693, 16.552], [7.237, 7.063, 17.649], [2.819, 0.484, 21.532], [5.541, 0.484, 21.728], [9.322, 0.482, 23.119], [0.29, 0.483, 21.724], [1.404, 5.735, 22.014], [3.053, 7.26, 19.418], [5.216, 2.232, 23.545], [6.657, 9.233, 22.018], [8.483, 0.672, 19.436], [5.543, 7.482, 21.727], [9.319, 3.983, 23.122], [8.025, 9.236, 23.493], [8.322, 7.477, 19.406], [2.816, 3.984, 21.534], [10.466, 5.734, 23.543], [0.4, 3.962, 18.388], [7.883, 0.215, 13.775], [1.295, 5.872, 12.777], [7.432, 4.067, 17.683], [8.802, 7.793, 14.842], [9.379, 9.29, 19.712], [5.18, 7.153, 13.395], [1.768, 4.542, 14.968], [0.78, 3.301, 12.725], [8.643, 6.494, 13.655], [3.152, 4.309, 16.078], [5.872, 2.217, 18.509], [1.392, 0.234, 14.476], [5.514, 5.74, 14.411], [8.566, 7.236, 16.478], [9.531, 5.861, 19.459], [4.696, 7.316, 18.102], [5.461, 8.792, 18.601], [8.857, 9.571, 14.679], [7.522, 2.773, 14.589], [2.513, 5.322, 17.509]]}, "structure_after_r2SCAN": {"cell_angstrom": [10.5, 10.5, 29.0], "elements": "O O O O O O O O O Si O O Si Si O Si Si Si O O O O O O O Si O O O O O Si O O O O O O O O O O Si Si Si O Si O O O Si O O O Si Si O O Si Si Si O Si O Si Si O O Si O Si Si O Hf O O O O O O O Hf Hf O O O Hf Hf O Hf O O O Hf Hf O Hf O O O Hf O O O O O O Hf O O O O Hf O O Hf O Hf Hf O O O O Hf O Hf O O O O O Hf O Hf Hf O Hf Hf O Hf O Hf O O O O O O O O O O O Al Al Al Ge Al Al O O Ge Al O O", "tags": "100100010010101110101101110110001101111000110010000000101110111110110000222121121221112121122211111112121211212221111122122112111222221221222122111111111111111111111", "positions_angstrom": [[1.964, 2.095, 10.547], [7.977, 2.748, 7.082], [0.426, 9.484, 7.664], [5.605, 9.844, 16.972], [2.584, 2.646, 5.954], [4.185, 0.449, 6.416], [9.515, 9.741, 5.478], [1.756, 5.564, 10.177], [2.039, 4.202, 7.981], [7.746, 1.691, 8.278], [9.751, 5.221, 13.961], [6.371, 1.012, 7.821], [2.951, 1.316, 9.514], [0.568, 9.525, 6.038], [5.021, 4.653, 13.379], [5.292, 4.984, 9.919], [1.738, 6.687, 11.344], [9.56, 9.828, 8.452], [5.74, 0.574, 10.544], [1.297, 8.131, 5.541], [8.756, 6.383, 10.123], [4.33, 2.09, 9.122], [8.597, 4.931, 5.841], [8.802, 7.7, 12.229], [7.28, 2.312, 9.691], [0.852, 4.826, 13.643], [0.085, 3.268, 6.453], [7.361, 5.965, 14.59], [5.538, 6.115, 11.029], [8.351, 9.051, 7.697], [9.152, 0.88, 8.282], [5.559, 10.349, 7.074], [3.281, 2.714, 12.674], [0.569, 7.686, 10.906], [2.138, 6.81, 7.716], [3.356, 10.32, 10.028], [9.362, 9.166, 9.938], [5.704, 2.023, 13.069], [3.184, 7.353, 11.506], [9.245, 4.48, 8.424], [2.243, 1.184, 8.107], [7.773, 6.522, 7.792], [9.452, 7.738, 10.752], [6.843, 10.78, 16.528], [9.147, 3.828, 6.916], [1.614, 5.299, 5.658], [4.582, 3.148, 13.484], [8.038, 7.598, 5.455], [1.598, 0.23, 5.705], [6.657, 4.666, 9.051], [1.607, 3.85, 6.462], [4.051, 5.562, 8.974], [10.165, 6.702, 6.821], [6.602, 9.758, 5.934], [5.683, 2.133, 10.064], [1.216, 6.734, 6.381], [1.322, 0.911, 12.76], [8.137, 9.931, 16.213], [4.908, 9.803, 9.904], [2.69, 1.112, 6.538], [4.791, 7.358, 11.771], [3.121, 10.482, 14.907], [6.935, 1.638, 14.039], [5.291, 8.642, 10.93], [1.821, 2.335, 12.141], [8.066, 5.465, 8.972], [5.251, 3.563, 10.77], [6.066, 1.111, 15.388], [8.619, 6.443, 6.419], [5.19, 9.317, 8.306], [2.451, 5.576, 8.729], [8.099, 9.102, 6.085], [5.626, 4.305, 21.624], [4.157, 7.806, 23.012], [2.861, 2.559, 23.387], [4.248, 5.898, 19.571], [5.303, 9.555, 23.437], [9.799, 3.082, 16.129], [9.77, 8.116, 17.634], [8.156, 4.307, 21.434], [7.21, 1.341, 17.724], [6.743, 6.055, 21.915], [1.492, 2.558, 21.912], [2.097, 2.509, 19.735], [9.536, 2.641, 19.646], [1.602, 1.88, 15.486], [1.494, 9.557, 21.909], [0.611, 6.22, 17.807], [10.554, 2.555, 23.438], [3.568, 1.411, 16.207], [7.055, 6.018, 19.75], [2.862, 9.56, 23.384], [2.86, 6.061, 23.386], [4.156, 0.805, 23.014], [8.641, 4.386, 19.357], [4.588, 1.413, 18.188], [2.88, 4.369, 19.079], [4.931, 3.94, 18.383], [2.741, 3.173, 17.208], [4.895, 5.545, 16.006], [3.075, 0.753, 19.374], [2.907, 7.807, 21.427], [1.687, 9.69, 19.83], [5.301, 6.055, 23.437], [4.134, 3.034, 15.109], [8.111, 6.058, 23.391], [6.966, 2.566, 19.825], [8.481, 4.362, 15.609], [0.376, 4.308, 21.625], [6.91, 9.396, 19.587], [0.378, 7.808, 21.624], [10.555, 9.557, 23.437], [9.407, 7.807, 23.017], [0.157, 10.019, 14.946], [2.111, 0.516, 17.628], [5.734, 5.786, 18.031], [1.765, 7.999, 17.875], [0.52, 9.637, 18.187], [4.155, 4.304, 23.015], [8.157, 0.807, 21.432], [10.042, 0.882, 17.866], [8.113, 2.559, 23.392], [8.158, 7.806, 21.433], [0.703, 2.483, 17.284], [1.72, 6.086, 19.774], [6.744, 2.557, 21.917], [4.199, 9.495, 19.561], [9.55, 5.959, 16.492], [7.315, 7.364, 17.571], [2.906, 0.807, 21.428], [5.628, 0.807, 21.625], [9.409, 0.806, 23.016], [0.378, 0.807, 21.621], [1.492, 6.058, 21.911], [3.128, 7.578, 19.316], [5.303, 2.556, 23.442], [6.744, 9.556, 21.914], [8.578, 0.994, 19.335], [5.63, 7.806, 21.624], [9.406, 4.306, 23.018], [8.112, 9.559, 23.39], [8.424, 7.785, 19.308], [2.904, 4.307, 21.43], [10.554, 6.057, 23.439], [0.497, 4.259, 18.274], [7.985, 0.47, 13.7], [1.353, 6.072, 12.769], [7.482, 4.335, 17.602], [8.89, 8.053, 14.765], [9.467, 9.603, 19.601], [5.18, 7.343, 13.334], [1.805, 4.752, 14.942], [0.824, 3.5, 12.683], [8.712, 6.708, 13.627], [3.232, 4.566, 15.999], [5.973, 2.545, 18.388], [1.494, 0.456, 14.421], [5.575, 5.969, 14.346], [8.638, 7.507, 16.397], [9.622, 6.168, 19.364], [4.781, 7.626, 18.017], [5.548, 9.102, 18.514], [8.954, 9.832, 14.621], [7.575, 3.022, 14.517], [2.606, 5.61, 17.416]]}, "run_times": ["melt and quench of 2 cells with the learned potential PET-MAD, 64 runs (165 atoms): 2,256 to 6,742 s each on 4 vCPUs (AMD EPYC, Intel Xeon).", "r²SCAN relaxation, 128 runs (165 atoms): 96 to 715 s each on 16 vCPUs (AMD EPYC, Intel Xeon).", "HSE06 single point, 4 runs (165 atoms): 383 to 537 s each on 16 vCPUs (AMD EPYC)."]}